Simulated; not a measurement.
{"formula": "Cs2RbCoF6", "space_group": "Immm", "property": "band gap", "method": {"name": "HSE06, without phonons or spin–orbit coupling", "program": "dft", "known_error": "In our tests on 44 magnetic insulators of 3d metals, HSE06 missed the measured gap, mostly an edge of absorption, by 0.7 eV on average, and was usually too wide."}, "notes": ["Whether the gap is direct is judged in the zone of the magnetic cell, which is twice as large as the crystal's primitive cell and folds its bands.", "Excitations within a partly filled d shell can absorb light far below this gap.", "The remaining notes are on the crystal's structure and ground state.", "r²SCAN+U can choose the wrong magnetic order, or give one to a crystal that really has none.", "With a U, an order of the d orbitals can distort a crystal far more than it really does."], "values": {"band_gap_eV": 4.17, "gap_type": "indirect, but nearly direct", "least_direct_gap_eV": 4.19, "sizes_of_the_largest_moments_within_atomic_spheres_μB": {"Co": 3.22, "F": 0.1}}, "structure": {"cell": {"a": 6.453, "b": 6.498, "c": 9.23}, "sites": [["Cs", "4i", 0, 0, 0.2504], ["Rb", "2b", 0, 0.5, 0.5], ["Co", "2d", 0.5, 0, 0.5], ["F", "4j", 0.5, 0, 0.2888], ["F", "8n", 0.2064, 0.2888, 0]], "relaxed_in": "r²SCAN+U (U = 2.3 eV on Co)", "starting_structure": "a calculated one from the Open Quantum Materials Database"}, "ground_state": {"method": "r²SCAN+U", "program": "dft", "energy_above_hull_meV_per_atom": 0, "band_gap_eV": 2.59, "magnetic_order": "antiferromagnetic"}, "notes_on_the_results": {"notes": ["The remaining notes are on the crystal's structure and ground state.", "The crystal's structure is within 0.1 Å of space group Fm-3m.", "The crystal's relaxation began in space group Fm-3m with 10 atoms in the primitive cell, and didn't keep that symmetry."]}, "run_times": {"this_property": ["HSE06 single point with band energies (20 atoms, 24 k-points, bands at 3 k-points, spin-polarised): 91 s on 16 vCPUs (Intel Xeon)."]}}